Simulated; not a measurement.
{"material": "amorphous Nb₃₅Ta₂₄Ti₁₆Te₂₅ oxide", "nominal_atomic_percent": {"Nb": 10.62, "O": 69.65, "Ta": 7.28, "Te": 7.59, "Ti": 4.86}, "how_its_cells_were_made": "The learned potential PET-MAD-S 1.6 cooled 6 melts of about 100 atoms (starting temperature 3300 to 4500 K) at 72 to 99 K/ps, with its pressure corrected to DFT's, to 45% of their starting temperature, and then to 300 K in a few ps. VASP, in r²SCAN+rVV10 without spin, then relaxed each glass's atoms and volume at 0 K. Springs kept the hot anions from pairing. So fast a quench leaves more disorder than a real glass has, and the composition may really crystallise or unmix.", "cell": "Number 3 of 6. One cell's values scatter about the glass's.", "atoms_in_the_cell": {"Nb": 11, "O": 71, "Ta": 7, "Te": 8, "Ti": 5}, "structure": {"method": "A learned potential's quench, last relaxed in r²SCAN+rVV10 by our DFT code.", "cubic_cell_side_angstrom": 11.323, "positions_angstrom": {"Nb": [[4.94, 10.93, 1.91], [2.83, 1.12, 8.87], [4.59, 9.33, 7.87], [1.07, 4.37, 3.11], [1.89, 10.86, 0.18], [6.09, 1.58, 4.74], [4.9, 5.04, 10.53], [10.28, 6.86, 4.5], [1.82, 6.51, 7.26], [5.76, 1.55, 10.34], [1.63, 7.56, 2.14]], "O": [[1.27, 9.18, 1.43], [2.67, 1.45, 11.1], [0.53, 7.66, 3.68], [1.52, 2.6, 9.26], [9.65, 2.79, 8.87], [10.94, 5.08, 4.08], [7.77, 9.54, 4.68], [5.56, 9.44, 3.33], [5.4, 8.82, 6.18], [6.62, 0.26, 6.0], [1.17, 3.22, 1.57], [4.62, 6.88, 0.1], [8.72, 9.61, 10.61], [10.63, 7.65, 10.95], [2.48, 5.54, 2.95], [7.03, 7.92, 1.62], [3.09, 11.01, 1.74], [1.75, 0.8, 4.73], [6.84, 2.03, 8.55], [8.31, 6.57, 9.11], [8.11, 1.57, 4.43], [8.96, 10.65, 7.14], [10.47, 11.32, 4.78], [7.19, 10.77, 1.88], [5.01, 0.64, 3.6], [7.36, 0.61, 10.62], [9.5, 9.85, 2.28], [3.38, 4.16, 0.04], [10.38, 5.35, 8.37], [1.59, 4.65, 7.51], [3.11, 9.63, 5.13], [9.78, 1.39, 2.46], [4.73, 8.42, 9.53], [10.34, 8.55, 8.3], [5.12, 9.51, 0.62], [0.26, 5.86, 1.75], [6.77, 5.75, 11.2], [6.05, 4.87, 8.9], [3.07, 8.04, 7.79], [4.47, 0.33, 9.68], [2.32, 1.54, 6.98], [4.81, 5.01, 6.58], [7.55, 3.61, 6.83], [7.93, 8.08, 7.12], [9.21, 6.07, 5.92], [6.3, 10.05, 8.2], [1.33, 6.92, 9.09], [11.22, 2.79, 6.79], [5.26, 1.05, 0.82], [2.94, 6.51, 5.55], [3.7, 5.77, 9.29], [7.72, 2.08, 1.42], [2.41, 9.23, 10.52], [9.52, 5.29, 0.08], [3.28, 8.06, 2.9], [5.82, 3.32, 10.92], [0.27, 0.12, 0.48], [1.95, 6.82, 0.25], [4.41, 2.71, 8.75], [3.58, 10.9, 7.53], [6.45, 3.18, 3.58], [0.23, 6.88, 6.53], [5.25, 6.7, 4.36], [1.63, 11.24, 9.43], [5.04, 2.51, 5.98], [10.1, 8.54, 5.57], [8.95, 7.35, 3.34], [2.13, 3.82, 4.78], [0.15, 2.49, 4.0], [0.84, 10.31, 6.78], [0.56, 4.41, 10.4]], "Ta": [[9.45, 6.97, 7.55], [8.01, 9.05, 2.87], [2.94, 7.51, 10.02], [7.33, 9.79, 6.56], [0.11, 3.79, 8.46], [5.62, 3.57, 7.55], [4.43, 8.45, 4.36]], "Te": [[8.32, 2.89, 3.06], [8.49, 2.09, 7.53], [8.54, 0.35, 0.84], [4.12, 5.21, 4.78], [6.22, 8.11, 11.23], [0.04, 0.7, 3.27], [10.45, 9.3, 10.09], [8.16, 4.99, 10.14]], "Ti": [[1.3, 2.45, 5.64], [10.45, 10.14, 6.18], [1.93, 3.15, 11.19], [2.32, 10.98, 6.06], [11.3, 5.97, 11.3]]}}, "density": {"method": "The volume that VASP's r²SCAN+rVV10 gave after the learned potential's quench.", "known_error": "It was 4% from the measured density (root mean square) in 45 oxide glasses and dense films.", "g_per_cm3": 5.36}, "thermal_conductivity": {"method": "Calculated by the harmonic theory of Allen and Feldman, in r²SCAN+rVV10 without spin, by our plane-wave PAW DFT code. That relaxed the cell's atoms again at its volume, to 0.003 eV/Å, and found its force constants by perturbation theory, at 500 eV and Γ. They were interpolated to 4×4×4 wavevectors, with the long-ranged forces of the Born charges. A mode's diffusivity sums its couplings to the others by the heat flux, and we gave that sum's delta function a Gaussian's standard deviation of 1.1 meV, which is four spacings of the lower half of the modes. The modes have Bose–Einstein statistics, and the structure is frozen at every temperature. Anharmonicity, the long free paths of sound waves, any electrons' heat and a film's interfaces are left out.", "known_error": "It usually reads low, and it failed its check on films. For about 55 bulk oxide glasses at room temperature, it gave a median 0.8 of the measured value, and 0.65 to 1.1 for eight in ten. About a quarter of those were measured as diffusivities, which we multiplied by our own heat capacities. For 19 oxide and nitride films the median was 0.8 too, but that range was 0.5 to 1.6, and it predicted the changes between one laboratory's films no better than assuming none. In–Zn and In–Ga–Zn oxides read 0.45 to 0.75, and no oxide of Hf or Zr could be checked. Other temperatures are nearly unchecked, and the cold values can be much lower still, as Si₃N₄'s was at 100 K.", "cautions": ["Some of these results are doubtful; see the notes after them."], "at_300_k_w_per_m_k": 0.67, "along_x_y_and_z_at_300_k_w_per_m_k": [0.646, 0.647, 0.718], "by_temperature_w_per_m_k": {"100 K": 0.351, "150 K": 0.474, "200 K": 0.561, "250 K": 0.624, "300 K": 0.67, "400 K": 0.73, "500 K": 0.765, "600 K": 0.787}, "notes_on_the_results": {"cautions": ["In this cell, some interpolated modes away from Γ are imaginary, and are left out."]}}, "dielectric_response": {"method": "Perturbation theory in r²SCAN+rVV10 by our DFT code, on a shifted 2×2×2 mesh, with the ions' part from the harmonic modes at Γ. One soft mode can dominate that part in a cell.", "known_error": "These weren't themselves checked against measurements. In 356 oxide cells both constants were a median 2% above those of a method in VASP, whose static constant erred by about 25% against measured oxides. That one was 1.6 to 1.8 times too high for five of nine films with much La or Zr, and only 0.4 to 0.6 of the four highest measured constants, those of Nb₂O₅, SrTa₂O₆, LaLuO₃ and a bismuth borate.", "electronic_dielectric_constant": 4.61, "static_dielectric_constant": 25.0, "mean_born_charges_e": {"Nb": 6.2, "O": -2.46, "Ta": 6.57, "Te": 4.44, "Ti": 4.95}}, "run_times": ["r²SCAN+rVV10 relaxation, perturbation theory with a field and Allen–Feldman sums in our DFT code (102 atoms): 752 s on 16 vCPUs (AMD EPYC)."]}